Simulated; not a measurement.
{"formula": "Mn4CuAlC2", "space_group": "P-6m2", "property": "altermagnetism and spin splitting", "method": {"name": "r²SCAN", "program": "dft", "known_error": "Its classing of a given order agreed with a second analysis for all 137 antiferromagnets in our tests, so it is as sure as the calculated order and structure."}, "notes": ["The remaining notes are on the crystal's structure and ground state.", "r²SCAN can give a metal moments that are too large, or that the real one lacks, and can choose the wrong order."], "values": {"is_altermagnet": false, "largest_spin_moment_within_a_sphere_μB": 2.61, "best_other_order_less_best_altermagnet_meV_per_magnetic_atom": -7.9}, "structure": {"cell": {"a": 2.851, "c": 12.659}, "sites": [["Mn", "2g", 0, 0, 0.3336], ["Mn", "2h", "1/3", "2/3", 0.1609], ["Cu", "1a", 0, 0, 0], ["Al", "1d", "1/3", "2/3", 0.5], ["C", "2i", "2/3", "1/3", 0.2478]], "relaxed_in": "r²SCAN", "starting_structure": "a calculated one from the Open Quantum Materials Database"}, "ground_state": {"method": "r²SCAN", "program": "dft", "energy_above_hull_meV_per_atom": 58, "magnetic_order": "antiferromagnetic"}, "notes_on_the_results": {"notes": ["In the calculated order, spins are parallel out to 4.07 Å, and opposed in all of the Mn1–Mn1 pairs at 4.21 Å and in none of the Mn1–Mn2 pairs at 4.87 Å. An element's sites are numbered as they come in the structure. The real crystal's pattern can be another.", "It isn't an altermagnet, since a translation takes one spin's atoms to the other's, which makes the two spins' bands the same at every k-point. Of the orders that were searched, the best altermagnet lies 7.9 meV per Mn higher. That compares the best order of each sort on the structure and k-points of the search's rougher runs, and so leaves out what each gains by relaxing. The two oppose about the same shares of the near pairs of spins, so a list of orders by those shares may show them as one."]}}